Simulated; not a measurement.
{"material": "amorphous Si oxynitride with 75% N", "nominal_atomic_percent": {"N": 44.44, "O": 14.81, "Si": 40.74}, "how_its_cells_were_made": "The learned potential PET-MAD-S 1.6 cooled 6 melts of about 102 atoms (starting temperature 3800 to 4300 K) at 84 to 94 K/ps, with its pressure corrected to DFT's, to 45% of their starting temperature, and then to 300 K in a few ps. VASP, in r²SCAN+rVV10 without spin, then relaxed each glass's atoms and volume at 0 K. Springs kept the hot anions from pairing. So fast a quench leaves more disorder than a real glass has, and the composition may really crystallise or unmix.", "cell": "Number 4 of 6. One cell's values scatter about the glass's.", "atoms_in_the_cell": {"N": 46, "O": 15, "Si": 42}, "structure": {"method": "A learned potential's quench, last relaxed in r²SCAN+rVV10 by our DFT code.", "cubic_cell_side_angstrom": 10.739, "positions_angstrom": {"N": [[7.95, 9.47, 7.82], [2.82, 2.85, 4.93], [6.77, 0.33, 2.88], [5.37, 4.3, 8.45], [4.0, 3.88, 0.18], [0.39, 2.39, 3.14], [3.4, 9.21, 2.68], [9.48, 1.01, 8.31], [5.88, 10.18, 6.37], [3.26, 10.61, 5.12], [5.34, 1.74, 4.67], [6.63, 0.73, 9.14], [8.99, 4.84, 5.62], [4.12, 6.56, 9.56], [1.18, 3.06, 0.9], [2.99, 7.91, 4.82], [9.54, 0.17, 2.41], [4.58, 6.4, 2.5], [9.89, 9.54, 6.25], [2.25, 4.96, 9.62], [2.59, 8.57, 9.84], [8.12, 5.21, 8.35], [3.89, 1.24, 7.07], [9.18, 7.16, 7.54], [8.34, 2.19, 4.39], [5.62, 8.31, 4.14], [6.71, 7.45, 9.28], [4.79, 7.61, 6.91], [2.12, 4.96, 2.13], [2.36, 3.98, 7.06], [6.53, 4.53, 1.17], [4.58, 3.68, 2.85], [1.53, 0.11, 1.42], [3.21, 1.44, 2.54], [5.08, 9.33, 8.9], [9.96, 7.25, 4.76], [7.59, 2.79, 7.21], [0.82, 9.53, 3.8], [4.42, 10.65, 0.41], [8.82, 2.78, 1.66], [1.38, 1.22, 6.9], [2.17, 9.23, 7.15], [8.88, 7.53, 10.35], [7.3, 9.89, 0.57], [10.69, 9.36, 9.1], [7.76, 3.06, 9.74]], "O": [[6.08, 2.04, 0.82], [0.57, 2.93, 8.76], [8.17, 8.74, 3.01], [2.3, 6.79, 7.66], [7.21, 6.24, 3.33], [10.2, 5.0, 2.96], [10.65, 8.72, 1.17], [0.91, 5.08, 5.01], [7.39, 7.99, 5.58], [10.14, 2.66, 6.33], [3.42, 5.34, 4.62], [0.08, 5.21, 7.75], [2.53, 0.11, 9.15], [0.78, 6.93, 10.03], [6.57, 7.4, 1.18]], "Si": [[8.64, 8.39, 6.62], [5.19, 3.43, 1.27], [7.98, 10.18, 2.19], [2.51, 9.43, 4.15], [2.36, 4.21, 0.51], [8.65, 3.12, 5.86], [10.16, 5.58, 4.52], [1.54, 1.74, 1.97], [10.47, 8.13, 10.39], [3.74, 9.87, 9.79], [3.6, 5.11, 3.01], [5.71, 8.56, 5.82], [2.31, 4.43, 5.4], [4.23, 4.84, 9.46], [3.04, 7.79, 6.59], [1.62, 9.49, 8.8], [4.74, 0.58, 5.76], [7.22, 7.77, 3.85], [0.25, 9.98, 2.14], [7.95, 1.79, 8.63], [4.17, 7.84, 3.41], [0.02, 1.92, 7.61], [2.37, 6.86, 9.4], [10.58, 8.74, 4.93], [8.21, 6.79, 8.92], [3.97, 2.37, 3.77], [2.57, 0.06, 6.71], [0.61, 3.98, 2.37], [5.14, 7.59, 8.67], [6.38, 10.16, 8.09], [7.68, 3.28, 0.66], [9.56, 10.09, 7.99], [2.7, 2.38, 6.59], [6.97, 3.98, 8.41], [7.33, 8.21, 0.01], [6.24, 6.04, 1.99], [9.34, 5.5, 7.18], [6.1, 0.43, 0.1], [9.46, 1.89, 2.88], [3.29, 10.65, 1.75], [6.87, 1.44, 4.02], [1.27, 4.32, 8.32]]}}, "density": {"method": "The volume that VASP's r²SCAN+rVV10 gave after the learned potential's quench.", "known_error": "It was 4% from the measured density (root mean square) in 45 oxide glasses and dense films.", "g_per_cm3": 2.77}, "thermal_conductivity": {"method": "Calculated by the harmonic theory of Allen and Feldman, in r²SCAN+rVV10 without spin, by our plane-wave PAW DFT code. That relaxed the cell's atoms again at its volume, to 0.003 eV/Å, and found its force constants by perturbation theory, at 500 eV and Γ. They were interpolated to 4×4×4 wavevectors, with the long-ranged forces of the Born charges. A mode's diffusivity sums its couplings to the others by the heat flux, and we gave that sum's delta function a Gaussian's standard deviation of 1.7 meV, which is four spacings of the lower half of the modes. The modes have Bose–Einstein statistics, and the structure is frozen at every temperature. Anharmonicity, the long free paths of sound waves, any electrons' heat and a film's interfaces are left out.", "known_error": "It usually reads low, and it failed its check on films. For about 55 bulk oxide glasses at room temperature, it gave a median 0.8 of the measured value, and 0.65 to 1.1 for eight in ten. About a quarter of those were measured as diffusivities, which we multiplied by our own heat capacities. For 19 oxide and nitride films the median was 0.8 too, but that range was 0.5 to 1.6, and it predicted the changes between one laboratory's films no better than assuming none. In–Zn and In–Ga–Zn oxides read 0.45 to 0.75, and no oxide of Hf or Zr could be checked. Other temperatures are nearly unchecked, and the cold values can be much lower still, as Si₃N₄'s was at 100 K.", "cautions": ["Some of these results are doubtful; see the notes after them."], "at_300_k_w_per_m_k": 1.2, "along_x_y_and_z_at_300_k_w_per_m_k": [1.26, 1.24, 1.09], "by_temperature_w_per_m_k": {"100 K": 0.448, "150 K": 0.713, "200 K": 0.92, "250 K": 1.08, "300 K": 1.2, "400 K": 1.36, "500 K": 1.46, "600 K": 1.53}, "notes_on_the_results": {"cautions": ["In this cell, halving or doubling the Gaussian changes the value at 100 K by 14%."]}}, "dielectric_response": {"method": "Perturbation theory in r²SCAN+rVV10 by our DFT code, on a shifted 2×2×2 mesh, with the ions' part from the harmonic modes at Γ. One soft mode can dominate that part in a cell.", "known_error": "These weren't themselves checked against measurements. In 356 oxide cells both constants were a median 2% above those of a method in VASP, whose static constant erred by about 25% against measured oxides. That one was 1.6 to 1.8 times too high for five of nine films with much La or Zr, and only 0.4 to 0.6 of the four highest measured constants, those of Nb₂O₅, SrTa₂O₆, LaLuO₃ and a bismuth borate.", "electronic_dielectric_constant": 3.51, "static_dielectric_constant": 7.13, "mean_born_charges_e": {"N": -2.29, "O": -1.96, "Si": 3.2}}, "run_times": ["r²SCAN+rVV10 relaxation, perturbation theory with a field and Allen–Feldman sums in our DFT code (103 atoms): 354 s on 16 vCPUs (AMD EPYC)."]}